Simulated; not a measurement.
{"formula": "CsAgPtF6", "space_group": "P312", "property": "electric field gradients and quadrupole couplings", "method": {"name": "r²SCAN", "program": "dft", "known_error": "In our tests on 74 crystals, 83 quadrupole couplings of various elements lay typically 10% from the measured ones, and within 25% four times in five, though small ones can be far off."}, "notes": ["The gradients are for atoms at rest. Vzz is the tensor's principal value of largest size. A coupling is the size of eQVzz/h, for the isotope's tabulated quadrupole moment Q (Stone, IAEA, INDC(NDS)-0833, 2021).", "Spin–orbit coupling is left out, which can move the gradients at and beside Pt. In our tests it moved some heavy elements' by next to nothing, and Bi's in Bi₂Se₃ by over half.", "The remaining notes are on the crystal's structure and ground state.", "r²SCAN puts Cu's and Ag's filled d levels too high, so such a compound's gap is typically 1 to 2 eV too narrow, and can close."], "structure": {"cell": {"a": 6.03, "c": 6.07}, "sites": [["Cs", "1a", 0, 0, 0], ["Ag", "1d", "1/3", "2/3", 0.5], ["Pt", "1f", "2/3", "1/3", 0.5], ["F", "6l", 0.4025, 0.0619, 0.6792]], "relaxed_in": "r²SCAN", "starting_structure": "a calculated one from the Alexandria database"}, "values": {"sites": {"Cs": {"Vzz_1e21_V_per_m2": -5.36, "asymmetry": 0.0, "Vzz_axis": "along c", "isotope": "133Cs", "quadrupole_coupling_size_MHz": 0.445, "highest_NQR_line_MHz": 0.095}, "Ag": {"Vzz_1e21_V_per_m2": 6.01, "asymmetry": 0.0}, "Pt": {"Vzz_1e21_V_per_m2": null}, "F": {"Vzz_1e21_V_per_m2": 20.4, "asymmetry": 0.2}}}, "ground_state": {"method": "r²SCAN", "program": "dft", "energy_above_hull_meV_per_atom": 27, "magnetic_order": "none"}, "notes_on_the_results": {"notes": ["In 10²¹ V/m², Vzz comes out as −1.84 (asymmetry 0.00) at Pt. That isn't given as a value, since it's what is left of large parts that cancel, on which our codes have disagreed."]}, "run_times": {"this_property": ["r²SCAN single point with electric field gradients (9 atoms, 6×6×6 k-mesh): 16 s on 4 vCPUs (AMD EPYC)."]}}